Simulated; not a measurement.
{"formula": "YRh6In5", "space_group": "Cmmm", "property": "plasma frequency and Fermi velocity", "method": {"name": "r²SCAN", "program": "The DFT code and BoltzTraP2 26.3.1", "known_error": "In our tests on 28 metals, its plasma frequencies missed the measured ones by 13% in the median and were mostly too high, most of all in the magnets Fe and FeSn, at 1.7 and 2.6 times the measured."}, "notes": ["BoltzTraP2 interpolated the bands from 430 irreducible k-points. The sums over the Fermi surface are at 300 K, without spin–orbit coupling. The plasma frequency is Drude's, unscreened. All electrons are taken to have one mean free path λ, which isn't calculated. Correlations that make electrons heavier are left out."], "values": {"plasma_frequency_eV": 3.57, "rms_fermi_velocity_1e5_m_per_s": 5.09, "resistivity_times_mean_free_path_1e-16_ohm_m2": 21.6, "lowest_plasma_frequency_eV": 3.35, "highest_plasma_frequency_eV": 3.72, "resistivity_times_mean_free_path_along_best_axis_1e-16_ohm_m2": 16.4, "resistivity_times_mean_free_path_along_worst_axis_1e-16_ohm_m2": 28.0}, "structure": {"cell": {"a": 4.516, "b": 13.557, "c": 6.64}, "sites": [["Y", "2a", 0, 0, 0], ["Rh", "4l", 0, 0.5, 0.2618], ["Rh", "8n", 0, 0.1701, 0.2553], ["In", "2d", 0, 0, 0.5], ["In", "4i", 0, 0.3335, 0], ["In", "4j", 0, 0.334, 0.5]], "relaxed_in": "r²SCAN", "starting_structure": "a calculated one from the Alexandria database"}, "ground_state": {"method": "r²SCAN", "program": "dft", "energy_above_hull_meV_per_atom": 3, "magnetic_order": "none"}, "notes_on_the_results": {"notes": ["The plasma frequency is 3.72 eV along c, 3.63 along a and 3.35 along b, with a root mean square of 3.57. On their own k-mesh, these sums have 0.32 states per eV and atom at the Fermi level.", "The resistivity times λ is 16.4 × 10⁻¹⁶ Ω m² along c, 23.9 along a and 28.0 along b, with a harmonic mean of 21.6."]}, "run_times": {"this_property": ["r²SCAN single point with band energies, 5 runs (12 atoms, 216 k-points): from 14 s (bands at 72 k-points) to 24 s (bands at 320 k-points) on 16 vCPUs (AMD EPYC), summing to 95 s.", "BoltzTraP2, band interpolation and Boltzmann transport, 3 runs (12 atoms, 9 bands): from 7 s (72 irreducible k-points) to 7 s (430 irreducible k-points) on 4 vCPUs (AMD EPYC), summing to 21 s.", "Together these used 27 vCPU-minutes."]}}